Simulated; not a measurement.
{"formula": "Cs2NaFeF6", "space_group": "R-3m", "property": "Bader charges", "method": {"name": "r²SCAN+U (U = 2.5 eV on Fe), with Bader's analysis of the density", "program": "our DFT code", "known_error": "In our tests on over 100 crystals, our DFT code's and VASP's mean charges of an element differed by 0.01 e in the median, and by about 0.3 e at most, in perchlorates, where our DFT code's match a calculation with all the electrons."}, "notes": ["A Bader charge is not an oxidation state: in a salt it's usually smaller, and in an alloy it also counts how the atoms share the space.", "Our own script averages the atoms' charges, and gives any maximum of the density on a bond between two like atoms of a non-metal or metalloid to those atoms.", "The remaining notes are on the crystal's structure and ground state.", "In our tests on five chlorides and bromides, the gap in r²SCAN with a U was up to 1.5 eV too narrow. We have tested no fluoride, whose gap may be several eV too narrow.", "r²SCAN+U can choose the wrong magnetic order, or give one to a crystal that really has none."], "caution": "The crystal's structure or ground state is in some doubt; see the notes after the results.", "structure": {"cell": {"a": 6.259, "c": 30.426}, "sites": [["Cs", "6c", 0, 0, 0.1277], ["Cs", "6c", 0, 0, 0.2823], ["Na", "6c", 0, 0, 0.4034], ["Fe", "3a", 0, 0, 0], ["Fe", "3b", 0, 0, 0.5], ["F", "18h", 0.1433, 0.8567, 0.4614], ["F", "18h", 0.1483, 0.8517, 0.0365]], "relaxed_in": "r²SCAN+U (U = 2.5 eV on Fe)", "starting_structure": "a measured one from the Crystallography Open Database"}, "values": {"mean_charges_e": {"Cs": 0.92, "Na": 0.9, "Fe": 2.12, "F": -0.81}, "mean_basin_volumes_Å3": {"Cs": 32.7, "Na": 8.0, "Fe": 7.2, "F": 15.2}}, "ground_state": {"method": "r²SCAN+U", "program": "our DFT code", "energy_above_hull_meV_per_atom": 0, "magnetic_order": "ferrimagnetic", "kind_of_order_is_decided_in_this_method": false}, "notes_on_the_results": {"notes": ["The remaining notes are on the crystal's structure and ground state.", "The magnetic order is undecided, since the lowest states are too close to rank with confidence. Its opposed Fe moments are equal, as in an antiferromagnet, and it counts as ferrimagnetic only because no symmetry relates their sites."]}, "run_times": {"this_property": ["Our DFT code, r²SCAN+U single point with Bader charges (20 atoms, 108 k-points, spin-polarised): 21 s on 16 vCPUs (AMD EPYC)."]}}